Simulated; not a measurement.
{"material": "Y₅Ge₃ on AlN(000-1)", "family": "contacts to nitride semiconductors", "design": {"semiconductor": "AlN", "face": "(000-1)", "contact": "Y5Ge3"}, "name": "Y₅Ge₃ on AlN(000-1)", "semiconductor": "AlN", "semiconductor_face": "(000-1)", "contact": "Y5Ge3", "contact_structure": "Mn₅Si₃ type", "contact_space_group": "P6_3/mcm", "spin": "none, so any magnetic order is left out", "terminating_element": null, "segregated_element": null, "method": "Periodic cells of alternating semiconductor and contact, each with two interfaces and its own orientation of the contact, which takes the strain. The learned potential PET-MAD chose each cell's endings and arrangement. Our DFT code then relaxed all but the semiconductor's middle in r²SCAN (PAW, 480 eV). A barrier joins r²SCAN's Fermi level to the bulk's HSE06 band edges through the electrostatic potential in that middle, with spin–orbit coupling in the valence edge. It is the named face's, and the interface energy is the mean of that face's and the opposite one's. The interface energy is against the bulk semiconductor and the strained contact, whose strain energy is the learned potential's, at the chemical potentials given, which are in the middle of any range that is left free, and against the pure element for any added atoms. That with no reservoir has each cell at the potentials that favour it least, of those that the two crystals allow. A relaxation has settled once its forces are under 0.12 eV/Å and the next step promises under 0.03 eV, or once they are under 0.35 eV/Å and two steps have gained under 0.03 eV.", "check_against_measurements": {"summary": "This method failed its comparison with measurements on such contacts. Against published electron barriers of 13 contacts on GaN and AlN, it was 1.16 eV off (root mean square), though studies of n-type and p-type layers differ by more than that among themselves. Within one study, the difference between two contacts was 1.00 eV off, which is worse than the 0.42 eV of predicting none. AlGaN₂, BN, most compounds and interface energies are unchecked. That comparison came before the search was made to favour stoichiometric faces, and a rerun of most of its cases was still worse than predicting none. The calculated gaps of GaN and AlN are 3.15 and 5.61 eV, against a measured 3.43 (Liu et al., MRS Proceedings) and 6.02 (Physical Review B 82, 075208, 2010). So these values are this method's, and aren't known to be a real contact's.", "properties": {}}, "notes": ["on this polar face the barrier is rough, as the potential's slope in the semiconductor's middle is followed in a straight line to the face", "every interface is clean and at 0 K; the search lets the outer 3 to 4 Å of each crystal mix, which for a reactive metal can take up most or all of the contact, as that may be only 11 Å thick", "the search is short and can miss the lowest arrangement, and the barriers have no image lowering or band bending", "the k-mesh is shifted to leave out the zone's centre, so states at a band's very edge aren't sampled; a negative barrier means that the Fermi level lies in the band, and its size is rough", "VASP supplied the band edges' small steps from the k-mesh to the true extrema, and the spin–orbit shift", "in choosing the cells, any more or less N than a stoichiometric face has was priced at whichever end of the semiconductor's range of chemical potentials favours it least", "the search could add or remove outer atoms, so the element that meets the contact needn't be the one that usually ends this face"], "caution": "Some of these results are doubtful; see the notes after them.", "electron_barrier_eV": 2.43, "hole_barrier_eV": 3.17, "hse06_band_gap_eV": 5.61, "interface_energy_J_per_m2": 1.54, "interface_energy_with_no_reservoir_J_per_m2": 1.54, "values_are": "means over the cells", "cells_without_a_result": 0, "barrier_standard_error_eV": 0.27, "barrier_standard_error_is": "from the 0.27 eV by which such a contact's cells usually scatter", "chemical_potentials_against_the_elements_eV": {"Al": -1.63, "N": -1.63, "Y": -0.76, "Ge": -1.27}, "cells": [{"contact_face": "(0001)", "contact_strains_percent": [-3.3, -3.3], "area_angstrom2": 58.5, "formula": "Al63Ge12N63Y20", "electron_barrier_eV": 2.43, "hole_barrier_eV": 3.17, "interface_energy_J_per_m2": 1.54, "rough_electron_barrier_at_the_opposite_face_eV": 1.94, "k_mesh": [4, 4, 1], "largest_force_eV_per_angstrom": 0.091, "relaxation_settled": true, "thickest_mixed_layer_angstrom": 2.5, "contact_atoms": 32, "contact_atoms_over_3.6_angstrom_from_the_semiconductors": 17, "structure_from_the_learned_potential": {"lattice_angstrom": [[6.212, 5.38, 0.0], [-7.765, 2.69, 0.0], [-0.649, -2.926, 36.552]], "species": ["Y", "Y", "Al", "Y", "Y", "Ge", "Ge", "Ge", "Y", "Al", "Al", "Al", "Al", "Al", "Al", "N", "N", "N", "N", "N", "N", "N", "Al", "Al", "Al", "Al", "Al", "Al", "Al", "N", "N", "N", "N", "N", "N", "N", "Al", "Al", "Al", "Al", "Al", "Al", "Al", "N", "N", "N", "N", "N", "N", "N", "Al", "Al", "Al", "Al", "Al", "Al", "Al", "N", "N", "N", "N", "N", "N", "N", "Al", "Al", "Al", "Al", "Al", "Al", "Al", "N", "N", "N", "N", "N", "N", "N", "Al", "Al", "Al", "Al", "Al", "Al", "Al", "N", "N", "N", "N", "N", "N", "N", "Al", "Al", "Al", "Al", "Al", "Al", "Al", "N", "N", "N", "N", "N", "N", "N", "Al", "Al", "Al", "Al", "Al", "Al", "Al", "N", "N", "N", "N", "N", "N", "N", "Al", "Al", "Al", "Al", "Al", "Al", "Al", "N", "N", "N", "N", "N", "N", "N", "Y", "Y", "Y", "Y", "Ge", "Ge", "Ge", "Y", "Y", "Y", "Y", "Y", "Y", "Ge", "Ge", "Ge", "Y", "Y", "Y", "Y", "Y", "Ge", "Ge", "Ge"], "cartesian_positions_angstrom": [[0.124, 3.984, -14.199], [-4.417, 2.974, -14.156], [-1.229, 7.016, -13.431], [3.394, 3.385, -12.923], [-1.623, 1.29, -12.92], [1.137, 1.516, -12.767], [1.984, 5.774, -12.903], [-2.256, 4.226, -12.485], [-0.014, 5.401, -10.801], [-7.752, 2.731, -10.342], [3.082, 5.392, -10.369], [1.51, 2.57, -10.284], [-3.061, 5.342, -10.19], [-1.602, 2.784, -10.177], [-4.625, 2.692, -9.62], [3.079, 3.548, -9.853], [-1.57, 0.941, -9.847], [-6.227, 3.543, -9.583], [0.022, 3.475, -9.663], [-1.654, 6.393, -9.64], [1.663, 6.281, -9.59], [-3.089, 3.631, -9.483], [-1.561, 0.894, -7.791], [3.113, 3.58, -7.787], [0.009, 3.588, -7.767], [-1.551, 6.306, -7.76], [1.552, 6.197, -7.705], [-6.272, 3.613, -7.662], [-3.056, 3.619, -7.593], [3.131, 5.354, -7.2], [1.57, 2.717, -7.179], [-1.524, 2.664, -7.168], [-0.024, 5.368, -7.172], [-3.106, 5.418, -7.161], [-0.035, 0.014, -7.162], [-4.67, 2.677, -7.244], [-4.665, 2.681, -5.265], [-3.107, 5.401, -5.247], [-1.534, 2.674, -5.249], [-0.011, 5.374, -5.258], [-0.014, -0.0, -5.25], [1.56, 2.705, -5.255], [3.118, 5.372, -5.264], [-6.212, 3.588, -4.714], [3.106, 3.591, -4.683], [-3.106, 3.584, -4.727], [-1.552, 6.279, -4.685], [-1.558, 0.893, -4.681], [0.003, 3.585, -4.687], [1.554, 6.271, -4.715], [-6.212, 3.586, -2.781], [3.106, 3.586, -2.781], [-3.106, 3.586, -2.781], [-1.553, 6.276, -2.781], [-1.553, 0.897, -2.781], [0.0, 3.586, -2.781], [1.553, 6.276, -2.781], [-4.659, 2.69, -2.193], [-3.106, 5.38, -2.193], [-1.553, 2.69, -2.193], [0.0, 5.38, -2.193], [0.0, 0.0, -2.193], [1.553, 2.69, -2.193], [3.106, 5.38, -2.193], [-4.659, 2.69, -0.294], [-3.106, 5.38, -0.294], [-1.553, 2.69, -0.294], [0.0, 5.38, -0.294], [0.0, 0.0, -0.294], [1.553, 2.69, -0.294], [3.106, 5.38, -0.294], [-6.212, 3.586, 0.294], [3.106, 3.586, 0.294], [-3.106, 3.586, 0.294], [-1.553, 6.276, 0.294], [-1.553, 0.897, 0.294], [0.0, 3.586, 0.294], [1.553, 6.276, 0.294], [-6.212, 3.586, 2.193], [3.106, 3.586, 2.193], [-3.106, 3.586, 2.193], [-1.553, 6.276, 2.193], [-1.553, 0.897, 2.193], [0.0, 3.586, 2.193], [1.553, 6.276, 2.193], [-4.659, 2.69, 2.781], [-3.106, 5.38, 2.781], [-1.553, 2.69, 2.781], [0.0, 5.38, 2.781], [0.0, 0.0, 2.781], [1.553, 2.69, 2.781], [3.106, 5.38, 2.781], [-4.657, 2.687, 4.674], [-3.106, 5.375, 4.67], [-1.555, 2.697, 4.67], [0.002, 5.382, 4.669], [0.0, -0.004, 4.673], [1.557, 2.69, 4.68], [3.108, 5.382, 4.673], [-6.211, 3.578, 5.275], [3.117, 3.591, 5.28], [-3.11, 3.586, 5.295], [-1.556, 6.266, 5.282], [-1.552, 0.905, 5.271], [-0.003, 3.593, 5.274], [1.552, 6.274, 5.289], [-1.55, 0.917, 7.148], [-6.211, 3.568, 7.157], [0.0, 3.599, 7.154], [3.126, 3.594, 7.166], [1.556, 6.28, 7.177], [-1.57, 6.25, 7.164], [-3.116, 3.589, 7.188], [1.558, 2.69, 7.701], [6.193, 5.355, 7.742], [-1.547, 2.709, 7.79], [3.124, 5.399, 7.775], [-4.661, 2.68, 7.81], [-0.001, 5.387, 7.813], [-3.112, 5.369, 7.839], [1.59, 2.67, 9.541], [-1.574, 7.992, 9.591], [-1.535, 2.756, 9.666], [3.194, 5.431, 9.642], [-4.711, 2.688, 9.705], [-0.029, 5.394, 9.688], [-3.168, 5.355, 9.761], [-6.284, 3.593, 10.197], [3.047, 3.634, 10.27], [-3.128, 3.541, 10.404], [0.083, 3.562, 10.328], [-1.584, 6.254, 10.391], [-1.494, 0.968, 10.343], [1.606, 6.26, 10.399], [1.638, 4.503, 11.889], [0.127, 1.458, 11.93], [-3.208, 2.332, 12.376], [-1.758, 5.995, 12.693], [-5.899, 2.506, 13.755], [-0.536, 3.543, 13.909], [3.745, 4.977, 13.813], [-5.104, 5.114, 14.577], [1.264, 5.735, 15.392], [-0.47, 0.762, 15.436], [-1.731, 3.97, 16.609], [3.836, 3.882, 17.511], [-5.068, 3.294, 17.514], [1.091, 3.001, 17.112], [-2.924, 1.41, 17.399], [-1.081, 6.723, 17.376], [-0.426, 1.162, 18.906], [1.014, 5.379, 18.901], [-1.984, 5.946, 20.504], [2.351, 2.547, 20.687], [-3.15, 2.639, 20.471], [3.622, 5.1, 20.578], [-5.963, 2.451, 20.64], [-0.428, 3.529, 20.735]]}, "structure_relaxed_in_r2scan": {"lattice_angstrom": [[6.212, 5.38, 0.0], [-7.765, 2.69, 0.0], [-0.646, -3.061, 36.492]], "species": ["Y", "Y", "Al", "Y", "Y", "Ge", "Ge", "Ge", "Y", "Al", "Al", "Al", "Al", "Al", "Al", "N", "N", "N", "N", "N", "N", "N", "Al", "Al", "Al", "Al", "Al", "Al", "Al", "N", "N", "N", "N", "N", "N", "N", "Al", "Al", "Al", "Al", "Al", "Al", "Al", "N", "N", "N", "N", "N", "N", "N", "Al", "Al", "Al", "Al", "Al", "Al", "Al", "N", "N", "N", "N", "N", "N", "N", "Al", "Al", "Al", "Al", "Al", "Al", "Al", "N", "N", "N", "N", "N", "N", "N", "Al", "Al", "Al", "Al", "Al", "Al", "Al", "N", "N", "N", "N", "N", "N", "N", "Al", "Al", "Al", "Al", "Al", "Al", "Al", "N", "N", "N", "N", "N", "N", "N", "Al", "Al", "Al", "Al", "Al", "Al", "Al", "N", "N", "N", "N", "N", "N", "N", "Al", "Al", "Al", "Al", "Al", "Al", "Al", "N", "N", "N", "N", "N", "N", "N", "Y", "Y", "Y", "Y", "Ge", "Ge", "Ge", "Y", "Y", "Y", "Y", "Y", "Y", "Ge", "Ge", "Ge", "Y", "Y", "Y", "Y", "Y", "Ge", "Ge", "Ge"], "cartesian_positions_angstrom": [[0.131, 4.135, -14.196], [-4.386, 3.102, -14.13], [-1.15, 7.101, -13.345], [3.514, 3.53, -12.96], [-1.548, 1.355, -12.905], [1.205, 1.693, -12.767], [2.013, 5.903, -12.854], [-2.254, 4.227, -12.432], [-0.035, 5.405, -10.8], [-7.791, 2.697, -10.378], [3.106, 5.401, -10.368], [1.495, 2.555, -10.304], [-3.065, 5.355, -10.199], [-1.603, 2.787, -10.165], [-4.603, 2.691, -10.077], [3.066, 3.549, -9.834], [-1.562, 0.951, -9.79], [-6.203, 3.497, -9.644], [0.023, 3.476, -9.651], [-1.661, 6.38, -9.604], [1.666, 6.316, -9.622], [-3.132, 3.621, -9.518], [-1.553, 0.898, -7.807], [3.105, 3.578, -7.818], [0.012, 3.589, -7.777], [-1.55, 6.299, -7.756], [1.552, 6.258, -7.761], [-6.222, 3.57, -7.739], [-3.112, 3.592, -7.652], [3.119, 5.36, -7.208], [1.569, 2.688, -7.192], [-1.543, 2.679, -7.172], [-0.005, 5.374, -7.169], [-3.114, 5.4, -7.162], [-0.017, 0.021, -7.162], [-4.672, 2.673, -7.144], [-4.666, 2.682, -5.25], [-3.111, 5.394, -5.264], [-1.543, 2.68, -5.267], [-0.002, 5.376, -5.272], [-0.008, 0.006, -5.267], [1.561, 2.693, -5.279], [3.112, 5.373, -5.287], [-6.216, 3.59, -4.682], [3.103, 3.591, -4.678], [-3.102, 3.588, -4.693], [-1.552, 6.28, -4.682], [-1.559, 0.894, -4.678], [0.005, 3.582, -4.684], [1.557, 6.266, -4.686], [-6.212, 3.586, -2.781], [3.106, 3.586, -2.781], [-3.106, 3.586, -2.781], [-1.553, 6.276, -2.781], [-1.553, 0.897, -2.781], [0.0, 3.586, -2.781], [1.553, 6.276, -2.781], [-4.659, 2.69, -2.193], [-3.106, 5.38, -2.193], [-1.553, 2.69, -2.193], [0.0, 5.38, -2.193], [0.0, 0.0, -2.193], [1.553, 2.69, -2.193], [3.106, 5.38, -2.193], [-4.659, 2.69, -0.294], [-3.106, 5.38, -0.294], [-1.553, 2.69, -0.294], [0.0, 5.38, -0.294], [0.0, 0.0, -0.294], [1.553, 2.69, -0.294], [3.106, 5.38, -0.294], [-6.212, 3.586, 0.294], [3.106, 3.586, 0.294], [-3.106, 3.586, 0.294], [-1.553, 6.276, 0.294], [-1.553, 0.897, 0.294], [0.0, 3.586, 0.294], [1.553, 6.276, 0.294], [-6.212, 3.586, 2.193], [3.106, 3.586, 2.193], [-3.106, 3.586, 2.193], [-1.553, 6.276, 2.193], [-1.553, 0.897, 2.193], [0.0, 3.586, 2.193], [1.553, 6.276, 2.193], [-4.659, 2.69, 2.781], [-3.106, 5.38, 2.781], [-1.553, 2.69, 2.781], [0.0, 5.38, 2.781], [0.0, 0.0, 2.781], [1.553, 2.69, 2.781], [3.106, 5.38, 2.781], [-4.658, 2.688, 4.683], [-3.109, 5.374, 4.679], [-1.556, 2.698, 4.68], [0.001, 5.382, 4.677], [-0.001, -0.003, 4.684], [1.556, 2.689, 4.692], [3.106, 5.382, 4.683], [-6.21, 3.577, 5.265], [3.116, 3.59, 5.269], [-3.111, 3.586, 5.284], [-1.557, 6.265, 5.266], [-1.552, 0.907, 5.258], [-0.003, 3.594, 5.261], [1.551, 6.276, 5.276], [-1.55, 0.919, 7.153], [-6.209, 3.568, 7.168], [-0.002, 3.599, 7.159], [3.125, 3.594, 7.176], [1.554, 6.282, 7.182], [-1.571, 6.248, 7.164], [-3.116, 3.588, 7.198], [1.555, 2.69, 7.675], [6.192, 5.354, 7.708], [-1.546, 2.709, 7.765], [3.122, 5.401, 7.743], [-4.661, 2.681, 7.789], [-0.003, 5.388, 7.78], [-3.112, 5.37, 7.811], [1.581, 2.669, 9.539], [-1.574, 7.992, 9.578], [-1.533, 2.744, 9.674], [3.189, 5.432, 9.634], [-4.705, 2.684, 9.72], [-0.031, 5.394, 9.681], [-3.166, 5.356, 9.767], [-6.284, 3.592, 10.152], [3.046, 3.632, 10.216], [-3.121, 3.542, 10.36], [0.084, 3.569, 10.277], [-1.583, 6.254, 10.351], [-1.489, 0.952, 10.277], [1.592, 6.253, 10.338], [1.659, 4.524, 11.889], [0.127, 1.398, 11.956], [-3.206, 2.446, 12.469], [-1.79, 5.953, 12.709], [-5.893, 2.473, 13.732], [-0.458, 3.513, 13.885], [3.768, 5.003, 13.766], [-5.006, 5.087, 14.536], [1.299, 5.711, 15.389], [-0.436, 0.761, 15.425], [-1.721, 3.969, 16.562], [3.882, 3.886, 17.496], [-5.038, 3.274, 17.476], [1.129, 3.001, 17.054], [-2.888, 1.401, 17.357], [-1.044, 6.715, 17.348], [-0.368, 1.169, 18.882], [1.046, 5.358, 18.88], [-1.947, 5.937, 20.474], [2.379, 2.563, 20.633], [-3.098, 2.648, 20.339], [3.666, 5.1, 20.508], [-5.924, 2.448, 20.556], [-0.388, 3.523, 20.686]]}}], "notes_on_the_results": {"notes": ["in its cell the two crystals have mixed, so the interface isn't abrupt: the barrier there is that of the mixed layer found, and not of the contact's own crystal and face, and the interface energy includes the heat of that reaction, as far as this thin cell and short search let it go"]}, "run_times": ["structure search with the learned potential PET-MAD (158 atoms): 879 s on 16 vCPUs (AMD EPYC).", "r²SCAN relaxation in our DFT code (158 atoms): 409 s on 16 vCPUs (Intel Xeon).", "r²SCAN single point in our DFT code (158 atoms): 254 s on 16 vCPUs (AMD EPYC)."]}